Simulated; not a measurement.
{"formula": "HgBr", "space_group": "I4/mmm", "property": "Bader charges", "method": {"name": "r²SCAN+rVV10, with Bader's analysis of the density", "program": "our DFT code", "known_error": "In our tests on over 100 crystals, our DFT code's and VASP's mean charges of an element differed by 0.01 e in the median, and by about 0.3 e at most, in perchlorates, where our DFT code's match a calculation with all the electrons."}, "notes": ["A Bader charge is not an oxidation state: in a salt it's usually smaller, and in an alloy it also counts how the atoms share the space.", "Our own script averages the atoms' charges, and gives any maximum of the density on a bond between two like atoms of a non-metal or metalloid to those atoms.", "The values leave out spin–orbit coupling.", "The remaining notes are on the crystal's structure and ground state.", "In a crystal of molecules, the gap in r²SCAN+rVV10 was typically 35 to 45% narrower than by G₀W₀ in our tests."], "structure": {"cell": {"a": 4.605, "c": 11.262}, "sites": [["Hg", "4e", 0, 0, 0.1144], ["Br", "4e", 0, 0, 0.344]], "relaxed_in": "r²SCAN+rVV10", "starting_structure": "a measured one from the Crystallography Open Database"}, "values": {"mean_charges_e": {"Hg": 0.45, "Br": -0.45}, "mean_basin_volumes_Å3": {"Hg": 27.4, "Br": 32.3}}, "ground_state": {"method": "r²SCAN+rVV10", "program": "our DFT code", "energy_above_hull_meV_per_atom": 0, "magnetic_order": "none"}, "run_times": {"this_property": ["Our DFT code, r²SCAN+rVV10 single point with Bader charges (4 atoms, 400 k-points): 10 s on 4 vCPUs (Intel Xeon)."]}}